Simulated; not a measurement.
{"formula": "Y4GeTe4", "space_group": "C2/m", "property": "point defect", "of": {"defect": "B on Ge's site"}, "method": {"name": "HSE06 supercell at one k-point, with the atoms held where r²SCAN+rVV10 left them after a search in PBEsol, and corrected for its size", "program": "VASP 6.6.1, with our DFT code for the band gap and the permittivities, and pydefect 0.10.1 for the correction", "known_error": "Only two deep acceptors' levels were checked, which were 0.06 and 0.13 eV deeper than measured; those tests had no host whose gap r²SCAN closes."}, "notes": ["Charges from +1 to −1 were calculated, in a supercell of 54 atoms whose images lie 11.3 Å apart. There, at one mean-value k-point, away from Γ, VASP relaxed eight defect structures with PBEsol, and then, with r²SCAN+rVV10, the best at each charge that the defect held. A relaxation stops, often at its first step in the second functional, once it is predicted to gain under 4 meV more in the first or 8 meV in the second, and that gain is counted. One that runs out of steps may have up to 50 meV left. The size correction (after Kumagai and Oba) uses a static permittivity of 17 to 24 by axis, from our DFT code's perturbation theory with r²SCAN. That functional gives this crystal next to no gap, so the permittivity is a rough one, from a coarse k-mesh that avoids the points of high symmetry.", "Only the nearest neighbours are listed, so longer bonds may be left out."], "caution": "Some of these results are doubtful; see the notes after them.", "structure": {"cell": {"a": 14.326, "b": 4.29, "c": 10.53, "beta": 120.02}, "sites": [["Y", "4i", 0.1922, 0, 0.2917], ["Y", "4i", 0.4102, 0, 0.0944], ["Ge", "2a", 0, 0, 0], ["Te", "4i", 0.1945, 0, 0.7979], ["Te", "4i", 0.3987, 0, 0.5952]], "relaxed_in": "r²SCAN+rVV10", "starting_structure": "a guess, made by putting other elements into another crystal's structure, and relaxing or resizing it with learned potentials"}, "values": {"host_band_gap_eV": 0.17, "stable_charges": [0, -1], "further_charges_may_be_stable": true, "transition_levels": [{"charges": "0/-1", "above_valence_band_eV": null, "below_conduction_band_eV": null}]}, "ground_state": {"method": "r²SCAN+rVV10", "program": "our DFT code", "energy_above_hull_meV_per_atom": 0, "magnetic_order": "none"}, "notes_on_the_results": {"notes": ["VASP then ran HSE06 on two of the defect's structures and on the perfect cell, with the atoms held. Those are the states that were stable in r²SCAN or might become so, and the hybrid hasn't tested any other charge. The valence-band top is the perfect cell's highest level, moved by r²SCAN's step from its k-point to the true top, and the gap of 0.2 eV is HSE06's by our DFT code. Spin–orbit coupling is left out, and may narrow that gap by up to a few tenths of an eV.", "As the Fermi level rises through the gap, the defect's charge goes from 0 to −1. (0/−1) isn't settled: at a charge of 0, not every starting structure settled in the search for a distortion that traps its hole. It isn't known whether the defect can turn positive.", "Counting from the valence-band top, the study from r²SCAN+rVV10's energies, in the same gap, has (0/−1) not settled.", "At a charge of −1, it has 6 Y at 2.69 to 2.72 Å, where Ge had 6 Y at 2.92 Å.", "These further numbers aren't settled. By HSE06's own states, at 0 and −1, (0/−1) lies 0.07 eV inside the valence band.", "In r²SCAN+rVV10 the crystal's bands meet or nearly do, so its step to the valence-band top is rough.", "The remaining notes are on the crystal's structure and ground state.", "The ground state's bands, in r²SCAN+rVV10, touch or overlap only slightly, and that functional can close a real gap."]}, "run_times": {"this_property": ["Our DFT code, r²SCAN single point (9 atoms, 36 k-points): 16 s on 4 vCPUs (Intel Xeon).", "Our DFT code, r²SCAN single point (9 atoms, 300 k-points): 16 s on 16 vCPUs (Intel Xeon).", "Our DFT code, r²SCAN single point with band energies, 2 runs (9 atoms, 180 k-points): 9 s (bands at 27 k-points) and 21 s (bands at 233 k-points) on 16 vCPUs.", "Our DFT code, r²SCAN single point with band energies (9 atoms, 81 k-points, bands at 4 k-points): 22 s on 4 vCPUs (Intel Xeon).", "Our DFT code, HSE06 single point with band energies, 2 runs (9 atoms, 81 k-points, bands at 5 k-points): 3.5 to 4.8 min each on 16 vCPUs.", "Our DFT code, r²SCAN DFPT permittivity and Born charges with their ground state (9 atoms, 30 k-points): 2.5 min on 16 vCPUs (Intel Xeon).", "Our DFT code, r²SCAN DFPT Γ-point phonons with their ground state (9 atoms, 30 k-points): 4.7 min on 16 vCPUs (AMD EPYC).", "pydefect, finite-size charge corrections, 8 runs: 2 to 3 s each on 4 vCPUs, summing to 19 s.", "Its runs, timed or not, include those on the perfect crystal, and the semilocal search for the defect's structures."]}}